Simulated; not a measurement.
{"formula": "Ba3Ga3N5", "space_group": "C2/c", "property": "elastic stiffness", "method": {"name": "r²SCAN, from the stresses under strains of about 1% with the atoms relaxed, at 0 K", "program": "dft", "known_error": "In our tests of r²SCAN on semiconductors and insulators without moments, the bulk modulus was typically 6% from the measured one (167 crystals), and the shear modulus 4%, mostly too high (57)."}, "notes": ["The constants are the independent ones, in Voigt's notation, with x along a and y in the plane of a and b.", "The first three moduli are a polycrystal's, as Hill's means of Reuss's and Voigt's bounds, and they give the sound speeds and the Debye temperature. The hydrostatic bulk modulus is a single crystal's, in the limit of zero pressure. The minimum conductivity is Cahill's estimate of what vibrations alone would carry in the same solid fully disordered, at high temperature, and isn't the crystal's.", "An elastically stable crystal can still have unstable vibrations.", "The remaining notes are on the crystal's structure and ground state.", "The gap in r²SCAN is typically 20 to 30% too narrow, by our tests."], "caution": "The crystal's structure or ground state is in some doubt; see the notes after the results.", "structure": {"cell": {"a": 16.783, "b": 8.333, "c": 11.651, "beta": 109.81}, "sites": [["Ba", "4e", 0, 0.1554, 0.25], ["Ba", "4e", 0, 0.6617, 0.25], ["Ba", "8f", 0.189, 0.4096, 0.3841], ["Ba", "8f", 0.206, 0.1248, 0.8374], ["Ga", "8f", 0.0793, 0.0675, 0.9984], ["Ga", "8f", 0.0796, 0.4355, 0.0568], ["Ga", "8f", 0.0977, 0.245, 0.5497], ["N", "8f", 0.0302, 0.3987, 0.4211], ["N", "8f", 0.0446, 0.0743, 0.617], ["N", "8f", 0.137, 0.2682, 0.0031], ["N", "8f", 0.1514, 0.1033, 0.4612], ["N", "8f", 0.1564, 0.4079, 0.6735]], "relaxed_in": "r²SCAN", "starting_structure": "a measured one from the Crystallography Open Database"}, "values": {"bulk_modulus_GPa": 85.1, "shear_modulus_GPa": 31.1, "young_modulus_GPa": 83.1, "poisson_ratio": 0.34, "elastically_stable": true, "elastic_constants_GPa": {"C11": 141, "C12": 44.8, "C13": 59.8, "C22": 178, "C23": 61.8, "C33": 122, "C44": 38.0, "C55": 33.4, "C66": 12.5, "C15": -2.0, "C25": -2.7, "C35": -6.3, "C46": -0.5}, "density_g_per_cm3": 5.99, "hydrostatic_bulk_modulus_GPa": 84.3, "bulk_modulus_bounds_GPa": [84.3, 85.9], "shear_modulus_bounds_GPa": [27.1, 35.0], "universal_anisotropy_index": 1.5, "bulk_over_shear_modulus": 2.74, "young_moduli_along_x_y_z_GPa": [110, 144, 84.3], "linear_compressibilities_along_x_y_z_per_TPa": [4.17, 2.95, 4.75], "longitudinal_sound_speed_km_per_s": 4.6, "transverse_sound_speed_km_per_s": 2.28, "mean_sound_speed_km_per_s": 2.56, "debye_temperature_K": 294, "minimum_lattice_thermal_conductivity_W_per_m_K": 0.76}, "measured": ["Measured: density 6.004 g/cm³ (monoclinic, calculated from X-ray cell)."], "ground_state": {"method": "r²SCAN", "program": "dft", "energy_above_hull_meV_per_atom": 8, "magnetic_order": "none"}, "notes_on_the_results": {"notes": ["The remaining notes are on the crystal's structure and ground state.", "Learned potentials relaxed some other structures of this formula and put them higher, and DFT didn't calculate them, so one may still be lower."]}, "run_times": {"this_property": ["r²SCAN relaxation in a fixed cell for the elastic constants, 5 runs (44 atoms, 30 k-points): from 54 s (3 steps) to 2.5 min (4 steps) on 4 vCPUs, summing to 8.6 min.", "r²SCAN relaxation in a fixed cell for the elastic constants, 4 runs (44 atoms, 30 k-points, 5 steps): 58 to 71 s each on 16 vCPUs (AMD EPYC), summing to 4.3 min.", "Together these used 1.7 vCPU-hours."]}}